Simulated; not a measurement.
{"material": "amorphous Ge₄₄In₁₁Se₂₇Te₁₈", "nominal_atomic_percent": {"Ge": 44.0, "In": 11.0, "Se": 27.0, "Te": 18.0}, "how_its_cells_were_made": "A learned potential (a NEP) cooled 6 melts of about 100 atoms (starting temperature 1200 K) at 0.7 K/ps, under 0.3 GPa, and another, PET-MAD, annealed them. VASP, in r²SCAN+rVV10 without spin, then relaxed each glass's atoms and volume at 0 K. The melts were cooled under a load, which was chosen to bring six trial glasses near their measured densities. So fast a quench leaves more disorder than a real glass has, and the composition may really crystallise or unmix.", "cell": "Number 1 of 6. One cell's values scatter about the glass's.", "atoms_in_the_cell": {"Ge": 44, "In": 10, "Se": 27, "Te": 18}, "structure": {"method": "A learned potential's quench, last relaxed in r²SCAN+rVV10 by our DFT code.", "cubic_cell_side_angstrom": 13.998, "positions_angstrom": {"Ge": [[12.73, 13.33, 6.9], [10.55, 4.53, 10.77], [11.38, 5.23, 8.45], [6.54, 12.13, 9.31], [4.91, 5.21, 10.66], [11.36, 2.09, 5.58], [7.99, 6.25, 13.16], [2.19, 0.44, 10.84], [11.82, 9.15, 6.49], [6.88, 8.27, 12.16], [0.63, 2.43, 10.64], [7.67, 2.06, 5.41], [0.95, 9.73, 0.7], [1.82, 4.47, 9.79], [2.66, 6.69, 0.94], [4.3, 1.24, 3.75], [12.4, 3.18, 7.56], [4.72, 1.3, 10.65], [2.26, 11.18, 13.14], [6.72, 1.88, 12.37], [0.92, 5.6, 7.65], [6.69, 8.18, 5.36], [6.18, 3.99, 4.91], [4.81, 7.08, 9.0], [12.86, 7.08, 7.76], [2.78, 8.33, 7.89], [12.41, 10.13, 0.7], [13.97, 0.67, 0.33], [6.91, 4.36, 11.91], [0.88, 13.1, 12.49], [6.72, 5.33, 2.77], [6.98, 2.26, 0.89], [2.17, 1.29, 2.34], [10.58, 0.23, 2.2], [9.55, 10.69, 0.57], [6.72, 1.27, 3.19], [0.33, 10.74, 9.49], [8.94, 1.77, 9.27], [8.98, 5.88, 1.58], [8.14, 10.37, 12.56], [10.24, 9.31, 4.29], [13.67, 12.32, 4.53], [13.11, 6.22, 0.7], [3.41, 11.22, 4.32]], "In": [[11.88, 4.66, 2.9], [5.95, 8.93, 1.62], [3.96, 11.57, 8.91], [9.36, 5.75, 6.82], [8.95, 11.1, 8.37], [4.45, 12.27, 13.93], [7.22, 12.73, 3.52], [10.69, 8.54, 10.35], [0.38, 7.49, 3.95], [10.85, 2.6, 12.81]], "Se": [[8.29, 4.21, 9.81], [13.17, 12.03, 11.24], [11.7, 11.24, 7.95], [5.23, 7.16, 3.39], [0.91, 5.36, 2.31], [4.83, 8.55, 13.34], [9.57, 3.56, 4.89], [0.89, 7.67, 13.36], [10.45, 14.0, 6.14], [4.39, 9.88, 6.94], [8.51, 8.88, 1.89], [9.91, 10.93, 11.04], [0.68, 3.33, 6.91], [10.24, 6.58, 12.13], [2.86, 5.16, 11.89], [6.43, 8.63, 9.83], [11.55, 0.16, 13.88], [8.93, 1.04, 11.61], [2.4, 8.76, 2.41], [8.89, 7.13, 4.65], [9.48, 8.44, 8.07], [3.9, 3.39, 4.84], [8.46, 12.81, 1.14], [9.28, 3.28, 0.97], [12.24, 8.12, 2.18], [5.2, 11.34, 2.34], [12.45, 6.08, 5.27]], "Te": [[4.1, 3.35, 8.9], [2.67, 9.91, 10.87], [12.38, 1.44, 9.54], [6.37, 5.87, 6.95], [6.61, 12.45, 12.0], [11.69, 11.73, 2.85], [13.81, 3.15, 13.06], [2.68, 6.47, 5.93], [5.22, 4.25, 0.88], [6.46, 0.76, 8.59], [12.93, 1.82, 3.55], [1.62, 12.63, 2.69], [3.68, 0.96, 0.1], [13.41, 8.13, 10.26], [8.29, 10.96, 5.43], [0.39, 9.92, 5.58], [4.61, 13.29, 5.55], [2.04, 13.55, 8.38]]}}, "density": {"method": "The volume that VASP's r²SCAN+rVV10 gave after the learned potential's quench.", "known_error": "It was about 4% under the measured density in 32 chalcogenide glasses and films.", "g_per_cm3": 5.31}, "thermal_conductivity": {"method": "Calculated by the harmonic theory of Allen and Feldman, in r²SCAN+rVV10 without spin, by our plane-wave PAW DFT code. That relaxed the cell's atoms again at its volume, to 0.003 eV/Å, and found its force constants by perturbation theory, at 300 eV and Γ. They were interpolated to 4×4×4 wavevectors. The long-ranged forces of the Born charges are left out in this cell, where the filled and empty levels at that k-point, which may be a defect's, lie within 0.5 eV, and the levels there are smeared by 0.05 eV. A mode's diffusivity sums its couplings to the others by the heat flux, and we gave that sum's delta function a Gaussian's standard deviation of 0.39 meV, which is four spacings of the lower half of the modes. The modes have Bose–Einstein statistics, and the structure is frozen at every temperature. Anharmonicity, the long free paths of sound waves, any electrons' heat and a film's interfaces are left out.", "known_error": "It usually reads low, and it failed its check on changes. For about 35 chalcogenide glasses and films at room temperature, it gave a median of about 0.75 of the measured value, and 0.6 to 1.15 for eight in ten. Most bulk selenides read about 0.7, as did Ge₂Sb₂Te₅, the best-measured film, while one laboratory's films and two Te-rich glasses mostly read high. It followed the changes among bulk Ge–Ga–Se glasses, but among like tellurides it did worse than assuming none. Other temperatures are unchecked, and many such glasses soften or crystallise below 600 K.", "at_300_k_w_per_m_k": 0.197, "along_x_y_and_z_at_300_k_w_per_m_k": [0.199, 0.199, 0.193], "by_temperature_w_per_m_k": {"100 K": 0.178, "150 K": 0.189, "200 K": 0.194, "250 K": 0.196, "300 K": 0.197, "400 K": 0.199, "500 K": 0.199, "600 K": 0.199}}, "run_times": ["r²SCAN+rVV10 relaxation, perturbation theory and Allen–Feldman sums in our DFT code (99 atoms): 859 s on 16 vCPUs (AMD EPYC)."]}